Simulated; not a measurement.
{"formula": "Ca2Ag4InSn3", "space_group": "P-4m2", "property": "Bader charges", "method": {"name": "r²SCAN, with Bader's analysis of the density", "program": "our DFT code", "known_error": "In our tests on over 100 crystals, our DFT code's and VASP's mean charges of an element differed by 0.01 e in the median, and by about 0.3 e at most, in perchlorates, where our DFT code's match a calculation with all the electrons."}, "notes": ["Sites are numbered by element in the order of the structure's list, and are given only where an element's atoms differ by 0.05 e or more.", "A Bader charge is not an oxidation state: in a salt it's usually smaller, and in an alloy it also counts how the atoms share the space.", "Our own script averages the atoms' charges, and gives any maximum of the density on a bond between two like atoms of a non-metal or metalloid to those atoms.", "Electrons between the atoms, as in an electride, count as an atom's unless the density has a maximum there.", "The values leave out spin–orbit coupling.", "The remaining notes are on the crystal's structure and ground state.", "r²SCAN puts grey tin, the reference for Sn, about 0.1 eV per atom too far below white tin, the metal (against the real difference in Mehl et al., arXiv:2010.07168). So a metal's formation energy can be about 0.1 eV too high for each Sn atom, as our fit to measured intermetallics also finds, with a wide scatter. That changes its energy above the hull only where elemental Sn is a competing phase."], "values": {"mean_charges_e": {"Ca": 1.44, "Ag": -0.56, "In": 0.15, "Sn": -0.26}, "charges_of_unlike_sites_e": {"Ag1": -0.38, "Ag2": -0.38, "Ag3": -0.74, "Sn1": -0.11, "Sn2": -0.34}, "mean_basin_volumes_Å3": {"Ca": 16.0, "Ag": 24.7, "In": 24.4, "Sn": 28.6}}, "structure": {"cell": {"a": 4.441, "c": 12.216}, "sites": [["Ca", "2g", 0, 0.5, 0.2404], ["Ag", "1a", 0, 0, 0], ["Ag", "1b", 0.5, 0.5, 0], ["Ag", "2g", 0, 0.5, 0.6443], ["In", "1c", 0.5, 0.5, 0.5], ["Sn", "1d", 0, 0, 0.5], ["Sn", "2g", 0, 0.5, 0.8628]], "relaxed_in": "r²SCAN", "starting_structure": "a calculated one from the Alexandria database"}, "ground_state": {"method": "r²SCAN", "program": "our DFT code", "energy_above_hull_meV_per_atom": 56, "magnetic_order": "none"}, "run_times": {"this_property": ["Our DFT code, r²SCAN single point with Bader charges (10 atoms, 384 k-points): 43 s on 4 vCPUs (AMD EPYC)."]}}